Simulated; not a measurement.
{"formula": "SrAgVTe3", "space_group": "P2_1/m", "property": "band gap", "method": {"name": "HSE06, without phonons or spin–orbit coupling", "program": "dft", "known_error": "In our tests on 44 magnetic insulators of 3d metals, HSE06 missed the measured gap, mostly an edge of absorption, by 0.7 eV on average, and was usually too wide."}, "notes": ["The least direct gap is taken within one spin.", "Spin–orbit coupling, which is left out, may narrow or close this gap.", "In our tests on 257 tellurides, it took 0.2 eV off the gap in the median, and up to 0.6.", "HSE06's band edges were sought on its k-mesh, at points where the ground state's bands lie at or near their edges, and where its own levels pointed to a narrower gap. So a place that symmetry doesn't fix is usually taken from those bands, and is only rough.", "HSE06 can open a false gap in a magnetic chalcogenide, pnictide or intermetallic compound of V, Cr, Fe, Co or Ni that is really a metal, or make a real gap far too wide: in one of our tests three times the measured one.", "HSE06 with spin–orbit coupling isn't set up here for magnets.", "Coordinates of k are in the reciprocal axes of the conventional cell.", "The remaining notes are on the crystal's structure and ground state.", "r²SCAN+rVV10 can give a metal moments that are too large, or that the real one lacks, and can choose the wrong order."], "values": {"band_gap_eV": 0.54, "gap_type": "indirect", "valence_top_at": "Γ", "conduction_bottom_at": "near k = (0, 0.35, 0.5)", "least_direct_gap_eV": 0.75, "least_direct_gap_at": "near k = (0, 0.1, 0)", "band_gap_with_spin_orbit_eV": null}, "structure": {"cell": {"a": 8.164, "b": 4.245, "c": 9.841, "beta": 105.72}, "sites": [["Ag", "2e", 0.081, 0.25, 0.0904], ["Sr", "2e", 0.2172, 0.25, 0.7617], ["V", "2e", 0.6804, 0.25, 0.6654], ["Te", "2e", 0.1034, 0.25, 0.3732], ["Te", "2e", 0.5557, 0.25, 0.3675], ["Te", "2e", 0.7132, 0.25, 0.9573]], "relaxed_in": "r²SCAN+rVV10", "starting_structure": "a calculated one from the Open Quantum Materials Database"}, "ground_state": {"method": "r²SCAN+rVV10", "program": "dft", "energy_above_hull_meV_per_atom": 82, "band_gap_eV": 0.0, "band_gap_with_spin_orbit_eV": 0.0, "magnetic_order": "ferromagnetic"}, "notes_on_the_results": {"notes": ["Both edges belong to the majority spin.", "The structure was relaxed as a metal's, since r²SCAN+rVV10 leaves it no gap."]}, "run_times": {"this_property": ["HSE06 single point with band energies, 4 runs (12 atoms, 48 k-points, spin-polarised): from 99 s (bands at 5 k-points) to 2.0 min (bands at 11 k-points) on 16 vCPUs (AMD EPYC), summing to 7.3 min.", "HSE06 single point with band energies (12 atoms, 48 k-points, bands at 11 k-points, spin-polarised): 93 s on 32 vCPUs (AMD EPYC).", "PBEsol+U single point, 2 runs (12 atoms, 12 k-points, spin-polarised): 9 to 13 s each on 4 vCPUs (AMD EPYC).", "PBEsol+U search for the lowest filling of the orbitals (12 atoms, 12 k-points, spin-polarised, light settings): 12 s on 4 vCPUs (AMD EPYC).", "Together these used 2.8 vCPU-hours."]}}